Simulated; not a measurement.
{"formula": "Ag2SiS3", "space_group": "Cmc2_1", "property": "spontaneous polarisation and its reversal", "method": {"name": "r²SCAN, by the Berry phase along a path from a relaxed non-polar structure, at 0 K", "program": "The DFT code, with our own scripts for that structure, the path, the branch and the barrier", "known_error": "No measurement tests this route's polarisation, but those of 22 ferroelectric phases were typically 28% from the measured ones in our tests."}, "notes": ["The polarisation by this route is the change from the reference, a non-polar structure halfway to the reversed crystal, on the one branch that the Berry phase follows over 7 points of a path from there to the crystal, which are interpolated and not relaxed. It is the charge that this route carries, and one that moves other atoms, or turns whole molecules, can give another size or the opposite sign.", "The reference was relaxed with its symmetry held, and is given with its own axes, origin and order of sites.", "The shifts of the crystal's sites run from the reference to the crystal, and are measured from the mean of the S atoms.", "The reference is the top of the path. Another route could be easier.", "The ideal field comes from the path's steepest slope of the energy against the polarisation, with the whole crystal turning over at once. Real crystals switch at far lower fields, by moving the walls between domains, if they don't break down first.", "Of four far references that were found, DFT was given only the one that a learned potential, PET-OMat, chose after relaxing each itself. No value here is the potential's.", "The remaining notes are on the crystal's structure and ground state.", "r²SCAN puts Cu's and Ag's filled d levels too high, so such a compound's gap is typically 0.6 to 1.1 eV too narrow, and can close."], "caution": "Some of these results are doubtful; see the notes after them.", "values": {"spontaneous_polarisation_μC_per_cm2": null, "switching_barrier_upper_bound_meV_per_atom": 150, "polar_well_depth_upper_bound_meV_per_atom": 150, "ideal_switching_field_upper_bound_MV_per_cm": 34.7, "polarisation_by_this_route_μC_per_cm2": 51.4, "its_components_along_the_axes_μC_per_cm2": {"c": 51.4}, "quanta_between_branches_μC_per_cm2": {"c": 39.3}, "shifts_along_the_polarisation_Å": {"Ag": 0.8, "Si": 0.62, "S1": -0.28, "S2": 0.14}, "reference_band_gap_eV": 1.59, "reference_energy_above_the_crystal_meV_per_atom": 150, "reference_structure": {"space_group": "Cmcm", "cell": {"a": 12.168, "b": 7.096, "c": 6.163}, "sites": [["Ag", "8g", 0.168, 0.1501, 0.25], ["Si", "4c", 0, 0.6552, 0.25], ["S", "4c", 0, 0.3638, 0.25], ["S", "8g", 0.1464, 0.8009, 0.25]]}}, "structure": {"cell": {"a": 11.546, "b": 7.055, "c": 6.28}, "sites": [["Ag", "8b", 0.1482, 0.1353, 0], ["Si", "4a", 0, 0.3463, 0.472], ["S", "4a", 0, 0.3707, 0.8288], ["S", "8b", 0.1537, 0.2077, 0.3953]], "relaxed_in": "r²SCAN", "starting_structure": "a calculated one from the Open Quantum Materials Database"}, "ground_state": {"method": "r²SCAN", "program": "dft", "energy_above_hull_meV_per_atom": 12, "magnetic_order": "none"}, "notes_on_the_results": {"notes": ["The polarisation is given as this route's and not as the crystal's, since the route breaks covalent bonds of S and Si, and so doesn't show that a field could reverse the crystal.", "The path has a gap at every point that was calculated.", "The search went on to far references, which take a large shear, or a shift of over 1.2 Å for some atom or 0.56 Å as a root mean square, but any that DFT was given couldn't be relaxed, or changed too far as it relaxed.", "The remaining notes are on the crystal's structure and ground state.", "Another structure of this formula, one from the Materials Project in space group P2_1/c, lies 9 meV per atom below the crystal."]}, "run_times": {"this_property": ["r²SCAN relaxation, 2 runs (12 atoms, 36 k-points): 23 s (9 steps) and 46 s (15 steps) on 4 vCPUs (AMD EPYC).", "r²SCAN relaxation, 4 runs (12 atoms): from 8 s (160 k-points, 2 steps) to 33 s (150 k-points, 9 steps) on 16 vCPUs (AMD EPYC), summing to 73 s.", "r²SCAN single point with band energies, 6 runs (12 atoms, 36 k-points): from 8 s (bands at 20 k-points) to 15 s (bands at 57 k-points) on 4 vCPUs (AMD EPYC), summing to 57 s.", "r²SCAN single point with Berry-phase polarisation, 7 runs (12 atoms, 150 k-points): 42 to 52 s each on 4 vCPUs (AMD EPYC), summing to 5.7 min.", "The learned potential PET-OMat, screening of polarisation-switching paths (12 atoms, 4 paths): 33 s on 4 vCPUs (AMD EPYC).", "Together these used 53 vCPU-minutes."]}}